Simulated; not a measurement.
{"formula": "Sr2InSbO6", "space_group": "Fm-3m", "property": "electric field gradients and quadrupole couplings", "method": {"name": "r²SCAN", "program": "dft", "known_error": "In our tests on 74 crystals, 83 quadrupole couplings of various elements lay typically 10% from the measured ones, and within 25% four times in five, though small ones can be far off."}, "notes": ["The gradients are for atoms at rest. Vzz is the tensor's principal value of largest size. A coupling is the size of eQVzz/h, for the isotope's tabulated quadrupole moment Q (Stone, IAEA, INDC(NDS)-0833, 2021).", "Spin–orbit coupling is left out, which can move the gradients at and beside In and Sb. In our tests it moved some heavy elements' by next to nothing, and Bi's in Bi₂Se₃ by over half.", "The remaining notes are on the crystal's structure and ground state.", "The gap of an oxide of Zn, Cd, In or tetravalent Sn in r²SCAN is often half the real one."], "caution": "The crystal's structure or ground state is in some doubt; see the notes after the results.", "structure": {"cell": {"a": 8.146}, "sites": [["Sr", "8c", 0.25, 0.25, 0.25], ["In", "4a", 0, 0, 0], ["Sb", "4b", 0.5, 0.5, 0.5], ["O", "24e", 0.259, 0, 0]], "relaxed_in": "r²SCAN", "starting_structure": "a calculated one from the Materials Project"}, "values": {"sites": {"Sr": {"Vzz_1e21_V_per_m2": 0.0}, "In": {"Vzz_1e21_V_per_m2": 0.0}, "Sb": {"Vzz_1e21_V_per_m2": 0.0}, "O": {"Vzz_1e21_V_per_m2": 9.34, "asymmetry": 0.0, "Vzz_axis": "along ⟨100⟩ (along its bonds to In and Sb)", "isotope": "17O", "quadrupole_coupling_size_MHz": 5.78, "highest_NQR_line_MHz": 1.73}}}, "ground_state": {"method": "r²SCAN", "program": "dft", "energy_above_hull_meV_per_atom": 40, "magnetic_order": "none"}, "notes_on_the_results": {"notes": ["Among the atoms of O, Vzz lies along 3 different directions.", "By Löwdin's projections, O's p orbital along the axis of Vzz holds 1.53 electrons, and the two across it 1.78 each on average. These counts move charge from anions to cations, so they compare only between sites with like neighbours, and to about 0.03 electron. In our tests such counts followed large changes of a gradient, but not always those of about 10%.", "The remaining notes are on the crystal's structure and ground state.", "The crystal lies 40 meV per atom above another structure of this formula, one from the Materials Project in space group P2_1/c."]}, "run_times": {"this_property": ["r²SCAN single point with electric field gradients (10 atoms, 7×7×7 k-mesh): 4 s on 4 vCPUs (AMD EPYC).", "r²SCAN single point (10 atoms, 7×7×7 k-mesh): 5 s on 4 vCPUs (AMD EPYC).", "Together these used 36 vCPU-seconds."]}}